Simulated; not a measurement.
{"material": "SrSn₀.₂₅Ti₀.₇₅O₃/NaTaO₃ on SrTiO₃(001)", "family": "junctions of perovskite oxides", "design": {"substrate": "SrTiO3", "face": "001", "first": "SrSn0.25Ti0.75O3", "second": "NaTaO3"}, "junction": "SrSn₀.₂₅Ti₀.₇₅O₃/NaTaO₃ on SrTiO₃(001)", "structure": "perovskite", "substrate": "SrTiO₃", "face": "(001)", "method": {"program": "dft", "version": "0.2.0 for most permittivities and relaxations of superlattices", "settings": "PAW at 520 eV. Each layer is relaxed in r²SCAN as a strained bulk crystal. Its band edges are those of a dielectric-dependent hybrid, which is PBE0 with its share of exact exchange set once to the inverse of the layer's electronic permittivity in r²SCAN. r²SCAN adds the shifts from a finer k-mesh and from spin–orbit coupling. The potentials at the atoms of an r²SCAN superlattice line up the two layers, whose middles are held while the interfaces relax, and the barriers are the mean of its two interfaces'."}, "check_against_measurements": {"summary": "The barrier for holes was compared with five measured junctions (Schafranek et al., 2011; Treske et al., 2015; Baniecki et al., 2017; Kim et al., 2019; Hoffmann et al., 2026), which are too few for a verdict. Two of the five are photoemission values that their authors think 0.3 and 0.4 eV too small, and two more junctions were left out since laboratories disagree. Its mean error was 0.58 eV in a value, more than the measured values' mean size of 0.34 eV, and 0.43 eV in a change between two junctions, which beats predicting no change (0.73 eV) only through one of the five. Two barriers calculated as 1.1 eV were measured as 0.16 and 0.30 eV, and one calculated as −0.54 eV as 0.15 eV. HSE06, which hadn't been chosen beforehand, did better on the same five, with 0.37 eV in a value and 0.16 eV in a change. The barrier for electrons did worse than predicting no change, with a mean error of 1.2 eV on six junctions, whose values were derived from valence offsets and gaps, or from tunnelling fits that their authors call underestimates (Kim et al., 2017 and 2019; Cho et al., 2021). Alloys and the gaps are unchecked.", "properties": {"barrier for holes": {"bar": "missed, with too few cases, an error in a change of 0.43 eV, against a bar of 0.35 and 0.73 for predicting no change, and an error in a value of 0.58 eV, against a bar of 0.17", "least_change_taken_as_resolved": "0.75 eV"}}, "failed": {"barrier for electrons": "an error in a change of 0.83 eV, against a bar of 0.13 and 0.27 for predicting no change"}}, "warnings": "An alloy is one small ordered cell, the interfaces are undoped, and the atoms don't vibrate. Whether a layer could be grown, or would relax its strain, separate or take another structure, is untested. Each bulk layer keeps a centre of inversion, so a ferroelectric is calculated unpolarised. The superlattice's free planes can polarise. In five junctions with a titanate, barring their moves in the plane changed the r²SCAN line-up by up to 0.05 eV. Relaxed in the DFT code's r²SCAN, eleven alloys' lattice constants lay from 0.1% below to 0.8% above the interpolated ones, so an alloy's strains can be out by that much. Two B cations in equal amounts are in rock-salt order, whose gap may be far from a random alloy's. The layers share an AO plane at one interface and a BO₂ plane at the other, and the barriers are the mean of the two. Those planes leave no charge even where the cations' valences differ, so any electron gas is left out.", "definitions": "The barrier for electrons is the second layer's conduction edge less the first's, and that for holes is the first's valence edge less the second's. Of the four methods, the last is the result, and the only one that the check against measurements speaks of. The substrate only sets the lattice in the plane. Strain is positive under tension, against a lattice that in an alloy is interpolated linearly between calculated ones.", "barriers_from_the_first_layer_into_the_second_eV": {"r²SCAN": {"electrons": 0.387, "holes": 0.326}, "HSE06": {"electrons": 0.293, "holes": 0.296}, "dielectric-dependent hybrid": {"electrons": 0.361, "holes": 0.372}, "that hybrid with spin–orbit coupling": {"electrons": 0.256, "holes": 0.384}}, "calculated_alignment": "straddling (type I)", "layers": [{"material": "SrSn₀.₂₅Ti₀.₇₅O₃", "is_an_ordered_model_of_an_alloy": true, "strains_along_the_cell_vectors_in_the_plane_percent": [-0.88, -0.88], "principal_strains_in_the_plane_percent": [-0.88, -0.88], "strain_along_the_growth_percent": 1.07, "mean_bonds_A": {"Sn–O": 2.036, "Ti–O": 1.958}, "mean_B_O_B_angles_degrees": {"in the plane": 166.2, "across the plane": 179.9}, "electronic_permittivity_r2scan": 5.04, "share_of_exact_exchange": 0.198, "orbitals_of_the_edges_r2scan": {"valence": {"O 2p": 0.993, "Ti 3d": 0.007}, "conduction": {"Ti 3d": 1.0}}, "gap_eV": {"r²SCAN": 2.453, "HSE06": 3.559, "dielectric-dependent hybrid": 3.819, "that hybrid with spin–orbit coupling": 3.813}, "structure_before_relaxing_A": {"symbols": ["O", "O", "O", "O", "O", "O", "O", "O", "O", "O", "O", "O", "Sn", "Ti", "Ti", "Ti", "Sr", "Sr", "Sr", "Sr"], "cell": [[5.524, 0.0, 0.0], [0.0, 5.524, 0.0], [0.0, 0.0, 7.923876]], "positions": [[1.2429, 1.5191, -0.198082], [4.0049, 1.2429, 0.198082], [1.5191, 4.2811, -0.198082], [4.2811, 4.0049, 0.198082], [0.276221, 0.0, 1.980969], [2.485779, 2.762, 1.980969], [1.2429, 1.5191, 4.16002], [4.0049, 1.2429, 3.763856], [1.5191, 4.2811, 4.16002], [4.2811, 4.0049, 3.763856], [-0.276221, 0.0, 5.942907], [3.038221, 2.762, 5.942907], [0.0, 0.0, 0.0], [2.762, 2.762, 0.0], [0.0, 0.0, 3.961938], [2.762, 2.762, 3.961938], [2.762, 0.0, 1.980969], [0.0, 2.762, 1.980969], [2.762, 0.0, 5.942907], [0.0, 2.762, 5.942907]]}, "structure_after_relaxing_A": {"symbols": ["O", "O", "O", "O", "O", "O", "O", "O", "O", "O", "O", "O", "Sn", "Ti", "Ti", "Ti", "Sr", "Sr", "Sr", "Sr"], "cell": [[5.524, 0.0, 0.0], [0.0, 5.524, 0.0], [9e-05, -0.00054, 7.965948]], "positions": [[1.168858, 1.661382, 7.964212], [3.862079, 1.168765, 0.001537], [1.662011, 4.354695, 7.964411], [4.355232, 3.862078, 0.001736], [0.002402, 3.3e-05, 2.044869], [2.759821, 2.761837, 2.006985], [1.471473, 1.291595, 3.98459], [4.23218, 1.471159, 3.981494], [1.29191, 4.052301, 3.984454], [4.052617, 4.231865, 3.981358], [5.521688, -0.000573, 5.921079], [2.764269, 2.761623, 5.958963], [0.0, 0.0, 0.0], [2.762, 2.762, 0.0], [4.5e-05, -0.00027, 3.982974], [2.762045, 2.76173, 3.982974], [2.761827, -0.00038, 2.049445], [0.000312, 2.761648, 2.049459], [2.762263, -0.000159, 5.916503], [-0.000222, 2.761812, 5.916489]]}}, {"material": "NaTaO₃", "is_an_ordered_model_of_an_alloy": false, "strains_along_the_cell_vectors_in_the_plane_percent": [0.62, 0.62], "principal_strains_in_the_plane_percent": [0.62, 0.62], "strain_along_the_growth_percent": -0.06, "mean_bonds_A": {"Ta–O": 1.984}, "mean_B_O_B_angles_degrees": {"in the plane": 158.7, "across the plane": 157.6}, "electronic_permittivity_r2scan": 4.75, "share_of_exact_exchange": 0.211, "orbitals_of_the_edges_r2scan": {"valence": {"O 2p": 0.993}, "conduction": {"O 2p": 0.014, "Ta 5d": 0.986}}, "gap_eV": {"r²SCAN": 3.165, "HSE06": 4.148, "dielectric-dependent hybrid": 4.553, "that hybrid with spin–orbit coupling": 4.452}, "structure_before_relaxing_A": {"symbols": ["O", "O", "O", "O", "O", "O", "O", "O", "O", "O", "O", "O", "Ta", "Ta", "Ta", "Ta", "Na", "Na", "Na", "Na"], "cell": [[5.524, 0.0, 0.0], [0.0, 5.524, 0.0], [0.0, 0.0, 7.736289]], "positions": [[1.2429, 1.5191, -0.193383], [4.0049, 1.2429, 0.193383], [1.5191, 4.2811, -0.193383], [4.2811, 4.0049, 0.193383], [0.276234, 0.0, 1.934072], [2.485766, 2.762, 1.934072], [1.2429, 1.5191, 4.061527], [4.0049, 1.2429, 3.674761], [1.5191, 4.2811, 4.061527], [4.2811, 4.0049, 3.674761], [-0.276234, 0.0, 5.802216], [3.038234, 2.762, 5.802216], [0.0, 0.0, 0.0], [2.762, 2.762, 0.0], [0.0, 0.0, 3.868144], [2.762, 2.762, 3.868144], [2.762, 0.0, 1.934072], [0.0, 2.762, 1.934072], [2.762, 0.0, 5.802216], [0.0, 2.762, 5.802216]]}, "structure_after_relaxing_A": {"symbols": ["O", "O", "O", "O", "O", "O", "O", "O", "O", "O", "O", "O", "Ta", "Ta", "Ta", "Ta", "Na", "Na", "Na", "Na"], "cell": [[5.524, 0.0, 0.0], [0.0, 5.524, 0.0], [0.0, 0.0, 7.760217]], "positions": [[1.204579, 1.555827, 7.489258], [3.966579, 1.206173, 0.270959], [1.557421, 4.317827, 7.489258], [4.319421, 3.968173, 0.270959], [0.378922, 0.065236, 1.940054], [2.383078, 2.827236, 1.940054], [1.204579, 1.555827, 4.151068], [3.966579, 1.206173, 3.609149], [1.557421, 4.317827, 4.151068], [4.319421, 3.968173, 3.609149], [5.145078, -0.065236, 5.820163], [3.140922, 2.696764, 5.820163], [0.0, 0.0, 0.0], [2.762, 2.762, 0.0], [0.0, 0.0, 3.880108], [2.762, 2.762, 3.880108], [2.784828, -0.115817, 1.940054], [-0.022828, 2.646183, 1.940054], [2.739172, 0.115817, 5.820163], [0.022828, 2.877817, 5.820163]]}}], "superlattice": {"thicknesses_A": {"NaTaO₃": 21.3, "SrSn₀.₂₅Ti₀.₇₅O₃": 25.9}, "atoms_held": [1, 3, 6, 8, 11, 14, 17, 20, 23, 26, 29, 31, 34, 36, 39, 42, 45, 48, 51, 53, 56, 59, 63, 66, 70, 73, 76, 79, 82, 85, 89, 92, 95, 98, 102, 105, 108, 111, 115, 118], "structure_before_relaxing_A": {"symbols": ["O", "O", "O", "O", "O", "O", "O", "O", "O", "O", "O", "O", "O", "O", "O", "O", "O", "O", "O", "O", "O", "O", "O", "O", "O", "O", "O", "O", "O", "O", "O", "O", "O", "Ta", "Ta", "Ta", "Ta", "Ta", "Ta", "Ta", "Ta", "Ta", "Ta", "Ta", "Na", "Na", "Na", "Na", "Na", "Na", "Na", "Na", "Na", "Na", "Na", "O", "O", "O", "O", "O", "O", "O", "O", "O", "O", "O", "O", "O", "O", "O", "O", "O", "O", "O", "O", "O", "O", "O", "O", "O", "O", "O", "O", "O", "O", "O", "O", "O", "O", "O", "O", "O", "O", "O", "Sn", "Sn", "Sn", "Ti", "Ti", "Ti", "Ti", "Ti", "Ti", "Ti", "Ti", "Ti", "Ti", "Sr", "Sr", "Sr", "Sr", "Sr", "Sr", "Sr", "Sr", "Sr", "Sr", "Sr", "Sr", "Sr"], "cell": [[5.524, 0.0, 0.0], [0.0, 5.524, 0.0], [0.000292, -0.001755, 47.229928]], "positions": [[1.204872, 1.554072, 46.958969], [1.204579, 1.555827, 7.489258], [1.204579, 1.555827, 15.249475], [3.966579, 1.206173, 8.031176], [3.966579, 1.206173, 15.791393], [1.557713, 4.316072, 46.958969], [1.557421, 4.317827, 7.489258], [1.557421, 4.317827, 15.249475], [4.319421, 3.968173, 8.031176], [4.319421, 3.968173, 15.791393], [0.378922, 0.065236, 1.940054], [0.378922, 0.065236, 9.700271], [0.378922, 0.065236, 17.460488], [2.383078, 2.827236, 1.940054], [2.383078, 2.827236, 9.700271], [2.383078, 2.827236, 17.460488], [1.204579, 1.555827, 4.151068], [1.204579, 1.555827, 11.911285], [1.204579, 1.555827, 19.671502], [3.966579, 1.206173, 3.609149], [3.966579, 1.206173, 11.369366], [3.966579, 1.206173, 19.129583], [1.557421, 4.317827, 4.151068], [1.557421, 4.317827, 11.911285], [1.557421, 4.317827, 19.671502], [4.319421, 3.968173, 3.609149], [4.319421, 3.968173, 11.369366], [4.319421, 3.968173, 19.129583], [5.145078, 5.458764, 5.820163], [5.145078, 5.458764, 13.58038], [3.140922, 2.696764, 5.820163], [3.140922, 2.696764, 13.58038], [3.140922, 2.696764, 21.340597], [0.0, 0.0, 0.0], [5.524, 0.0, 7.760217], [5.524, 0.0, 15.520434], [2.762, 2.762, 7.760217], [2.762, 2.762, 15.520434], [5.524, 0.0, 3.880108], [5.524, 0.0, 11.640325], [5.524, 0.0, 19.400542], [2.762, 2.762, 3.880108], [2.762, 2.762, 11.640325], [2.762, 2.762, 19.400542], [2.784828, 5.408183, 1.940054], [2.784828, 5.408183, 9.700271], [2.784828, 5.408183, 17.460488], [5.501172, 2.646183, 1.940054], [5.501172, 2.646183, 9.700271], [5.501172, 2.646183, 17.460488], [2.739172, 0.115817, 5.820163], [2.739172, 0.115817, 13.58038], [0.022828, 2.877817, 5.820163], [0.022828, 2.877817, 13.58038], [0.022828, 2.877817, 21.340597], [1.16879, 1.661787, 23.330348], [1.16888, 1.661247, 31.296296], [1.168971, 1.660707, 39.262244], [3.862102, 1.16863, 23.333621], [3.862192, 1.16809, 31.299569], [3.862282, 1.16755, 39.265517], [3.862079, 1.168765, 0.001537], [1.661943, 4.3551, 23.330547], [1.662033, 4.35456, 31.296495], [1.662123, 4.35402, 39.262443], [4.355254, 3.861943, 23.33382], [4.355344, 3.861403, 31.299768], [4.355434, 3.860863, 39.265716], [4.355232, 3.862078, 0.001736], [0.002425, -0.000102, 25.376953], [0.002515, -0.000642, 33.342901], [0.002605, -0.001182, 41.308849], [2.759844, 2.761702, 25.339069], [2.759934, 2.761162, 33.305017], [2.760023, 2.760622, 41.270965], [1.471495, 1.29146, 27.316674], [1.471586, 1.29092, 35.282622], [1.471676, 1.29038, 43.24857], [4.232202, 1.471024, 27.313578], [4.232292, 1.470484, 35.279526], [4.232382, 1.469944, 43.245474], [1.291933, 4.052166, 27.316538], [1.292022, 4.051626, 35.282486], [1.292113, 4.051086, 43.248434], [4.052639, 4.23173, 27.313442], [4.05273, 4.23119, 35.27939], [4.05282, 4.23065, 43.245338], [5.521621, -0.000168, 21.287215], [5.52171, -0.000708, 29.253163], [5.521801, -0.001248, 37.219111], [5.521891, 5.522212, 45.185059], [2.764292, 2.761488, 29.291047], [2.764381, 2.760948, 37.256995], [2.764471, 2.760408, 45.222943], [5.524022, -0.000135, 23.332084], [5.524112, -0.000675, 31.298032], [5.524202, -0.001215, 39.26398], [2.762022, 2.761865, 23.332084], [2.762112, 2.761325, 31.298032], [2.762202, 2.760785, 39.26398], [2.762, 2.762, 0.0], [5.524068, -0.000405, 27.315058], [5.524158, -0.000945, 35.281006], [5.524248, -0.001485, 43.246954], [2.762068, 2.761595, 27.315058], [2.762158, 2.761055, 35.281006], [2.762247, 2.760515, 43.246954], [2.761849, -0.000515, 25.381529], [2.761939, -0.001055, 33.347477], [2.762029, 5.522405, 41.313425], [0.000335, 2.761513, 25.381543], [0.000425, 2.760973, 33.347491], [0.000515, 2.760433, 41.313439], [2.762195, 0.000246, 21.282639], [2.762285, -0.000294, 29.248587], [2.762375, -0.000834, 37.214535], [2.762465, -0.001374, 45.180483], [5.523801, 2.761677, 29.248573], [5.52389, 2.761137, 37.214521], [5.52398, 2.760597, 45.180469]]}, "structure_after_relaxing_A": {"symbols": ["O", "O", "O", "O", "O", "O", "O", "O", "O", "O", "O", "O", "O", "O", "O", "O", "O", "O", "O", "O", "O", "O", "O", "O", "O", "O", "O", "O", "O", "O", "O", "O", "O", "Ta", "Ta", "Ta", "Ta", "Ta", "Ta", "Ta", "Ta", "Ta", "Ta", "Ta", "Na", "Na", "Na", "Na", "Na", "Na", "Na", "Na", "Na", "Na", "Na", "O", "O", "O", "O", "O", "O", "O", "O", "O", "O", "O", "O", "O", "O", "O", "O", "O", "O", "O", "O", "O", "O", "O", "O", "O", "O", "O", "O", "O", "O", "O", "O", "O", "O", "O", "O", "O", "O", "O", "Sn", "Sn", "Sn", "Ti", "Ti", "Ti", "Ti", "Ti", "Ti", "Ti", "Ti", "Ti", "Ti", "Sr", "Sr", "Sr", "Sr", "Sr", "Sr", "Sr", "Sr", "Sr", "Sr", "Sr", "Sr", "Sr"], "cell": [[5.524, 0.0, 0.0], [0.0, 5.524, 0.0], [0.000292, -0.001755, 47.229928]], "positions": [[1.293895, 1.477128, 46.983603], [1.204579, 1.555827, 7.489258], [1.195773, 1.564582, 15.232463], [3.966579, 1.206173, 8.031176], [3.954929, 1.193225, 15.76525], [1.51422, 4.233808, 46.98934], [1.557421, 4.317827, 7.489258], [1.562802, 4.327752, 15.278042], [4.319421, 3.968173, 8.031176], [4.329922, 3.963748, 15.791906], [0.318813, 0.035839, 1.92862], [0.378922, 0.065236, 9.700271], [0.35124, 0.135358, 17.45055], [2.473891, 2.789531, 1.904575], [2.383078, 2.827236, 9.700271], [2.411976, 2.771864, 17.455276], [1.188905, 1.550138, 4.111308], [1.204579, 1.555827, 11.911285], [1.19736, 1.578122, 19.687966], [3.936008, 1.154922, 3.626581], [3.966579, 1.206173, 11.369366], [3.93288, 1.164163, 19.235968], [1.56802, 4.313619, 4.108748], [1.557421, 4.317827, 11.911285], [1.628427, 4.385673, 19.533747], [4.354703, 3.922083, 3.625774], [4.319421, 3.968173, 11.369366], [4.358829, 3.945322, 19.113465], [5.153288, 5.446055, 5.818647], [5.145078, 5.458764, 13.58038], [3.119732, 2.686129, 5.812178], [3.140922, 2.696764, 13.58038], [3.033877, 2.821261, 21.345069], [-0.012837, -0.014555, 0.021171], [5.524, -0.0, 7.760217], [5.518378, 0.004026, 15.504944], [2.762, 2.762, 7.760217], [2.7616, 2.757606, 15.529278], [5.505658, 0.030584, 3.894086], [5.524, 0.0, 11.640325], [5.511728, -0.01671, 19.367884], [2.772736, 2.794205, 3.847733], [2.762, 2.762, 11.640325], [2.746626, 2.769998, 19.436582], [2.747185, 5.474554, 1.869413], [2.784828, 5.408183, 9.700271], [2.761999, 5.420945, 17.4408], [5.515014, 2.702264, 1.87462], [5.501172, 2.646183, 9.700271], [5.519255, 2.641131, 17.434424], [2.731194, 0.136278, 5.801824], [2.739172, 0.115817, 13.58038], [0.024935, 2.889595, 5.803484], [0.022828, 2.877817, 13.58038], [-0.031153, 2.838375, 21.528496], [1.240404, 1.60287, 23.165741], [1.16888, 1.661247, 31.296296], [1.167473, 1.664745, 39.244365], [3.910579, 1.225231, 23.476318], [3.862192, 1.16809, 31.299569], [3.869424, 1.173228, 39.294196], [4.027042, 1.246529, 0.072871], [1.609497, 4.312749, 23.327095], [1.662033, 4.35456, 31.296495], [1.667682, 4.359515, 39.245019], [4.269289, 3.952329, 23.577193], [4.355344, 3.861403, 31.299768], [4.354126, 3.866701, 39.294852], [4.284173, 3.990266, 0.07849], [0.137015, 0.078134, 25.402995], [0.002515, -0.000642, 33.342901], [0.083919, -0.005868, 41.317315], [2.625258, 2.714775, 25.36259], [2.759934, 2.761162, 33.305017], [2.69585, 2.756626, 41.27761], [1.462857, 1.314756, 27.419603], [1.471586, 1.29092, 35.282622], [1.435486, 1.313297, 43.336883], [4.213525, 1.464951, 27.296593], [4.232292, 1.470484, 35.279526], [4.207684, 1.429632, 43.184816], [1.313041, 4.075605, 27.361286], [1.292022, 4.051626, 35.282486], [1.323907, 4.077642, 43.336332], [4.079626, 4.217019, 27.249865], [4.05273, 4.23119, 35.27939], [4.085827, 4.198449, 43.18074], [5.295671, -0.145876, 21.314073], [5.475997, -0.011509, 29.259041], [5.521801, -0.001248, 37.219111], [5.374746, 5.505671, 45.221446], [2.801506, 2.785528, 29.300589], [2.764381, 2.760948, 37.256995], [2.922863, 2.749862, 45.210505], [5.518153, 0.008531, 23.350116], [5.524112, -0.000675, 31.298032], [5.528595, 0.000426, 39.267238], [2.769507, 2.776106, 23.422219], [2.762112, 2.761325, 31.298032], [2.753022, 2.764247, 39.273474], [2.715691, 2.757465, 0.009282], [5.533316, -0.048079, 27.31832], [5.524158, -0.000945, 35.281006], [5.518081, 0.025303, 43.249955], [2.75434, 2.704564, 27.3474], [2.762158, 2.761055, 35.281006], [2.771517, 2.789937, 43.268833], [2.769915, -0.036533, 25.405205], [2.761939, -0.001055, 33.347477], [2.761539, 5.532717, 41.320235], [0.007741, 2.728668, 25.386771], [0.000425, 2.760973, 33.347491], [0.006766, 2.768772, 41.321426], [2.72748, 0.092594, 21.478474], [2.772333, -0.029627, 29.256816], [2.762375, -0.000834, 37.214535], [2.757901, 0.026121, 45.187313], [5.51725, 2.742376, 29.25333], [5.52389, 2.761137, 37.214521], [5.515875, 2.777416, 45.191622]]}}, "run_times": ["r²SCAN relaxation of a strained layer in the DFT code, 4 runs (20 atoms): 19 to 79 s each on 16 vCPUs (AMD EPYC, Intel Xeon).", "r²SCAN bands and permittivity of a strained layer in the DFT code, 2 runs (20 atoms): 45 to 182 s each on 16 vCPUs (AMD EPYC, Intel Xeon).", "r²SCAN, HSE06, dielectric-dependent hybrid and spin–orbit levels of a strained layer in the DFT code, 2 runs (20 atoms): 133 to 139 s each on 16 vCPUs (AMD EPYC).", "r²SCAN relaxation of the superlattice (120 atoms): 317 s on 16 vCPUs (Intel Xeon)."]}